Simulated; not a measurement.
{"step": "CH2OH* → CHOH* + H*", "face": "Co(0001)", "about": "Part of a network of reactions for the thermal atomic layer deposition of Co on itself. The slab was cut from the crystal at rev-vdW-DF2's lattice (a = 2.478, c = 4.003 Å), and is 6.0 Å thick, with its lowest 50% of atoms held. It's a magnet in rev-vdW-DF2, with up to 1.7 μB on an atom, and the learned potentials that proposed its structures take no spin. In rev-vdW-DF2's tests of this slab with Cl, CO and an adatom, a finer k-mesh than the energies' moved an energy of adsorption by up to 0.02 eV (1.2%), a wider cell (where the site was the same) by 0.01 eV (0.7%), and more held layers by 0.02 eV (0.9%), where the percentages are of those energies' mean size. r²SCAN+rVV10 makes the clean slab a stronger magnet than rev-vdW-DF2 does (1.80 μB an atom against 1.67), and can stand apart on it: counted from CH₄ and H₂, it puts a C atom 0.67 eV higher, against at most 0.13 on the pure metals without spin.", "method": "Plane-wave PAW DFT in our DFT code. rev-vdW-DF2 made the structures and vibrations, from starts that learned potentials proposed, and r²SCAN+rVV10, optB88-vdW and RPBE are single points on those structures. optB88-vdW is close kin to rev-vdW-DF2, so their agreement shows little, and RPBE has no dispersion, so it binds large fragments too weakly. A star marks what is adsorbed. Each fragment is alone in its cell on a clean face, where a film that grows is crowded and rough. Energies are electronic, with no zero-point energy unless they say so. The slab is Co64, with its lowest 32 atoms held, in a cell of 0.85 nm² by 22.5 Å, with a dipole correction. Its k-mesh is 2×2 shifted for structures and 3×3 shifted for energies, which are extrapolated from a Gaussian smearing of 0.2 eV. Each energy had a search for lower electronic states. rev-vdW-DF2's also tested for a magnet, and the other methods have spin only where it found one. Wavenumbers are with the slab held still, so by the reduced mass the stretch of a bond to one of its atoms is too low, by up to about half where that atom is much the lighter. Reactants and products are each at their lowest found, and apart, from runs that aren't among those timed here. Atoms count as bonded within 1.22 times the sum of their covalent radii plus 0.1 Å, and hollows of different stacking aren't told apart.", "search": "The learned potential PET-MAD began 18 scans and 40 guesses with the bonds half made, and refined the lowest, which it also tried at 24 other places. Another learned potential climbed from 32 copies of the lowest tops. DFT tried 2 of the lowest paths, and a lower one may exist. Moves between sites and conformers are taken to be faster than the step. One calculator jumped between all these structures, which is the likely cause of any warning on its trajectory's energy.", "known_errors": ["Against 15 barriers of small molecules on Ru, Rh, Ir and NiAl, derived from measurements (three are those of functionals that match molecular beams, one of them RPBE), the mean absolute error was 0.41 eV (46% of the mean size) in rev-vdW-DF2, 0.50 (55%) in r²SCAN+rVV10, 0.35 (39%) in optB88-vdW and 0.16 (18%) in RPBE. On average rev-vdW-DF2 put the 7 from the gas 0.56 eV (77%) too low, the 5 splittings on the surface 0.29 eV (31%) too low and the 3 recombinations 0.28 eV (22%) too high. In rev-vdW-DF2, 29 differences between them of over 0.2 eV (0.87 on average) were 58% off, and 86% had the right sign. So rev-vdW-DF2 missed our pass mark (0.2 eV and 25%, with differences under 50% off and 85% right in sign). RPBE met it. Trends between faces are barely tested. No measured case had a halogen, a precursor or a large ligand, or was on Mo or a silicide.", "A random 162 steps were searched again on PET-MAD alone, about three times as hard and from another seed. In rev-vdW-DF2 its top was over 0.1 eV lower (about 14% of a typical barrier) in 24, and that much higher in 11. Only 10 of the lower ones were converged saddles that lead to the products, and those were at most 0.5 eV lower.", "As a test of the program alone, VASP made r²SCAN+rVV10 single points on the same structures for 1099 steps of smaller fragments without spin. Its barriers differed from our DFT code's by a mean 0.004 eV (0.6% of their mean size), and by at most 0.03."], "outcome": "The top is a saddle that was converged on DFT's forces, with a negative curvature along its mode. DFT relaxations from its two sides gave the structures before and after it. Those could stop at 0.05 eV/Å, so either may be a shelf and no true minimum.", "top_above_the_reactants_eV": {"rev-vdW-DF2": 0.42, "r²SCAN+rVV10": 0.59, "optB88-vdW": 0.5, "RPBE": 0.44, "range": "0.17 eV, 35% of their mean size (0.17 eV without RPBE)"}, "reaction_energy_eV": {"rev-vdW-DF2": -0.26, "r²SCAN+rVV10": -0.02, "optB88-vdW": -0.16, "RPBE": -0.21, "range": "0.24 eV, 148% of their mean size (0.24 eV without RPBE)", "signs": "too near zero to tell"}, "rates": {"about": "By transition-state theory, at kT/h over the highest in free energy of the top and the two sides, with no tunnelling, diffusion or count of equivalent paths. Where two fragments meet, a constant is per site, and is to be multiplied by both coverages. The adsorbate's atoms vibrate harmonically on a rigid slab, with imaginary modes and those under 50 cm⁻¹ raised to that, which understates the entropy of what is loosely bound.", "°C": [200, 300, 400], "forward": {"rev-vdW-DF2_zero_point_change_to_the_top_eV": -0.15, "rev-vdW-DF2_prefactor_over_the_top_at_300_°C_per_s": "1.4e+13", "log10_rate_constant_per_s": {"rev-vdW-DF2": [10.2, 10.8, 11.2], "r²SCAN+rVV10": [8.3, 9.2, 9.8], "optB88-vdW": [9.3, 10.0, 10.5], "RPBE": [9.9, 10.5, 10.9], "range": [1.9, 1.6, 1.4], "range_without_RPBE": [1.9, 1.6, 1.4]}}, "backward": {"rev-vdW-DF2_zero_point_change_to_the_top_eV": 0.01, "rev-vdW-DF2_prefactor_over_the_top_at_300_°C_per_s": "1.2e+13", "log10_rate_constant_per_s": {"rev-vdW-DF2": [5.7, 7.1, 8.0], "r²SCAN+rVV10": [6.4, 7.6, 8.4], "optB88-vdW": [5.9, 7.2, 8.1], "RPBE": [6.0, 7.3, 8.2], "range": [0.7, 0.5, 0.4], "range_without_RPBE": [0.7, 0.5, 0.4]}}}, "in_rev-vdW-DF2": {"apart": {"CH2OH*": "C to 2 Co; O to 1 Co", "CHOH*": "C to 3 Co; H to 1 Co", "H*": "H to 3 Co"}, "along_the_path": {"before": {"eV_against_the_top_on_the_structures_mesh": -0.43, "parting_C1–H3_Å": 1.1, "bonded": "C to 2 Co; O to 1 Co"}, "top": {"eV_against_the_top_on_the_structures_mesh": 0.0, "parting_C1–H3_Å": 1.53, "bonded": "C to 3 Co; H to 1 Co"}, "after": {"eV_against_the_top_on_the_structures_mesh": -0.62, "parting_C1–H3_Å": 2.6, "bonded": "C to 3 Co; H to 1 Co; H to 3 Co"}}, "at_the_top": {"bonds_to_the_slab_Å": {"C1–Co(s)": [1.9, 2.11, 2.11], "H3–Co(s)": [1.54]}, "own_bonds_Å": {"C1–H2": 1.14, "C1–O4": 1.38, "O4–H5": 0.98}, "bader_charge_e": -0.34, "bader_charges_e": {"C1": 0.17, "H2": 0.03, "H3": -0.06, "O4": -1.03, "H5": 0.55}, "work_function_eV": {"clean": 5.21, "with_it": 4.96}, "d_band_centre_of_the_bonded_atoms_when_clean_eV": -1.39, "moment_of_the_cell_μB": {"clean": 106.89, "with_it": 105.5}, "largest_move_of_a_slab_atom_Å": 0.1, "wavenumbers_cm-1": "767i 95 120 188 269 412 493 546 921 1045 1169 1361 1799 2507 3445", "structure_Å": "C1 0.00 0.00 1.50; H2 0.13 1.08 1.86; H3 1.48 -0.40 1.56; O4 -0.61 -0.62 2.57; H5 -0.68 -1.58 2.37; Co(s) -1.39 -0.64 0.04; Co(s) 1.10 -0.67 0.10; Co(s) -0.18 1.52 0.04"}}, "run_times": ["a search for a fragment's poses with the learned potential PET-MAD (69 atoms): 240 s on 16 vCPUs (Intel Xeon).", "a search for a step's saddles with the learned potential PET-MAD (69 atoms): 767 s on 16 vCPUs (AMD EPYC).", "rev-vdW-DF2 search for a saddle and its ends in our DFT code, with the learned potential PET-MAD choosing the steps (69 atoms): 1,620 s on 16 vCPUs (Intel Xeon).", "rev-vdW-DF2 relaxation of a slab in our DFT code (64 atoms): 82 s on 16 vCPUs (Intel Xeon).", "rev-vdW-DF2 single point on a slab in our DFT code, with a search for lower electronic states, 3 runs (64 to 69 atoms): 138 to 343 s each on 16 vCPUs (Intel Xeon).", "r²SCAN+rVV10 single point on a slab in our DFT code, with a search for lower electronic states, 2 runs (64 to 69 atoms): 241 to 576 s each on 16 vCPUs (AMD EPYC).", "optB88-vdW single point on a slab in our DFT code, with a search for lower electronic states, 2 runs (64 to 69 atoms): 164 to 277 s each on 16 vCPUs (AMD EPYC, Intel Xeon).", "RPBE single point on a slab in our DFT code, with a search for lower electronic states, 2 runs (64 to 69 atoms): 124 to 126 s each on 16 vCPUs (AMD EPYC).", "searches for saddles and their ends with a learned potential, and not DFT (69 atoms): 23 s on one shared H100.", "rev-vdW-DF2 force constants of an adsorbate by finite differences in our DFT code (69 atoms): 831 s on 16 vCPUs (Intel Xeon)."]}